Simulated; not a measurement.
{"formula": "NiSc3I3", "space_group": "P2_1/m", "property": "relaxed structure and formation energy", "method": {"name": "r²SCAN+rVV10", "program": "our DFT code", "known_error": "On compounds with a large volume per atom in our tests, it missed measured formation enthalpies by 0.06 eV per atom and volumes by 1.7% on average. Its competing phases and elements may have used any of our builds. Put on one zero, their energies agreed within 0.13 meV per atom in nine of ten, but about one magnetic run in fifty ended in another state."}, "notes": ["A learned potential took the relaxation's first steps, and DFT finished it. No distortion of lower symmetry was looked for, except any that an order of spins or orbitals brings, so the crystal may be unstable against one.", "The values with spin–orbit coupling rest on a further run, with no atom moved. All the others leave it out. In our tests on six compounds, our DFT code and VASP differed by 0.01 eV per atom on average in the coupling's effect on the formation energy.", "The hull is built from a list of measured and predicted phases of these elements, in the same method. Most of those were relaxed by a learned potential and then loosely by DFT, which in a few left the potential's cell as it was.", "In our tests the cohesive energies of 22 transition metals missed by 0.4 eV per atom on average, and a compound carries its elements' errors in proportion.", "The states at the Fermi level are averaged over about 0.1 eV.", "A label such as Sc1 counts that element's sites, in the structure's order."], "caution": "Some of these results are doubtful; see the notes after them.", "values": {"formation_energy_eV_per_atom": -0.99, "energy_above_hull_meV_per_atom": 21, "cohesive_energy_eV_per_atom": 4.12, "band_gap_eV": 0.0, "states_at_fermi_level_per_eV_per_atom": 0.35, "unenhanced_sommerfeld_coefficient_mJ_per_K2_per_mol_of_atoms": 0.83, "density_g_per_cm3": 4.92, "volume_Å3_per_atom": 27.67, "magnetic_order": "none", "formation_energy_with_spin_orbit_eV_per_atom": -0.979, "band_gap_with_spin_orbit_eV": 0.0, "states_at_fermi_level_with_spin_orbit_per_eV_per_atom": 0.35, "dimensions_of_bonding": 3, "is_polar": false, "nearest_neighbours_Å": {"Ni–Sc": 2.51, "Sc–I": 2.96}, "neighbours": {"Ni": "7 Sc (6 at 2.51 to 2.60 and 1 at 3.08 Å) and 2 Ni at 2.83 Å", "Sc1": "1 Ni at 2.51 Å, 5 I (2 at 2.96, 2 at 3.00 and 1 at 3.60 Å) and 4 Sc (2 at 3.35 and 2 at 3.41 Å)", "Sc2": "3 Ni (1 at 2.58 and 2 at 2.60 Å), 3 I (1 at 3.00 and 2 at 3.05 Å) and 5 Sc (2 at 3.27, 1 at 3.28 and 2 at 3.35 Å)", "Sc3": "3 Ni (2 at 2.56 and 1 at 3.08 Å, the nearest two 100° apart), 4 I (1 at 3.04, 1 at 3.06 and 2 at 3.60 Å) and 5 Sc (2 at 3.27, 1 at 3.28 and 2 at 3.41 Å)", "I1": "4 Sc (3 at 3.00 and 1 at 3.60 Å)", "I2": "5 Sc (1 at 3.04, 2 at 3.05 and 2 at 3.60 Å)", "I3": "3 Sc (2 at 2.96 and 1 at 3.06 Å)"}, "lowest_mixture_of_other_formulas": [{"formula": "NiSc7I12", "space_group": "R-3", "share_of_atoms": 0.714, "formation_energy_eV_per_atom": -1.271, "structure_is_by_analogy": true}, {"formula": "Sc2Ni", "space_group": "Pnma", "share_of_atoms": 0.214, "formation_energy_eV_per_atom": -0.329, "structure_is_by_analogy": true}, {"formula": "ScNi", "space_group": "Pm-3m", "share_of_atoms": 0.071, "formation_energy_eV_per_atom": -0.461, "structure_is_from": "the Materials Project"}], "energy_above_that_mixture_meV_per_atom": 21}, "structure": {"cell": {"a": 8.558, "b": 3.938, "c": 11.515, "beta": 86.61}, "sites": [["Ni", "2e", 0.0473, 0.25, 0.4171], ["Sc", "2e", 0.0891, 0.25, 0.1992], ["Sc", "2e", 0.1387, 0.25, 0.6262], ["Sc", "2e", 0.761, 0.25, 0.5926], ["I", "2e", 0.1419, 0.25, 0.8864], ["I", "2e", 0.5901, 0.25, 0.3688], ["I", "2e", 0.6583, 0.25, 0.8516]], "relaxed_in": "r²SCAN+rVV10", "before_relaxation": {"source": "a guess, made by putting other elements into another crystal's structure, and relaxing or resizing it with learned potentials", "space_group": "P2_1/m", "cell": {"a": 9.748, "b": 4.015, "c": 11.785, "beta": 90.4}, "sites": [["Ni", "2e", 0.0244, 0.25, 0.4236], ["Sc", "2e", 0.0714, 0.25, 0.2097], ["Sc", "2e", 0.1373, 0.25, 0.6332], ["Sc", "2e", 0.8188, 0.25, 0.58], ["I", "2e", 0.1279, 0.25, 0.8913], ["I", "2e", 0.6244, 0.25, 0.3834], ["I", "2e", 0.7003, 0.25, 0.8144]]}}, "notes_on_the_results": {"notes": ["The crystal's relaxation moved far from the starting structure.", "Through its 5 I, Sc1 shares edges with 4 Sc, and corners with 5 Sc (Sc–I–Sc 68 to 172°). Through its 3 I, Sc2 shares an edge with 1 Sc, and corners with 9 Sc (Sc–I–Sc 65 to 172°). Through its 4 I, Sc3 shares edges with 3 Sc, and corners with 8 Sc (Sc–I–Sc 65 to 169°). That count leaves out Ni.", "The crystal's strongest bonds, judged by their lengths, formed chains before its relaxation, and now form a three-dimensional network. A bond that joins them, Sc–I, has shortened from 4.79 to 3.60 Å.", "The formation energy is relative to ferromagnetic fcc Ni, hcp Sc (ferromagnetic in r²SCAN+rVV10, unlike the real metal; the moments lower that metal by about 40 meV per Sc atom) and solid I₂.", "No lower state came from starting with parallel or opposed spins."]}, "run_times": {"relaxation_and_ground_state": ["The learned potential PET-OMat, first guess at the structure, which DFT may not use (14 atoms): 10 s on 4 vCPUs (AMD EPYC).", "Our DFT code, r²SCAN+rVV10 single point (14 atoms, 20 k-points, spin-polarised): 63 s on 4 vCPUs (Intel Xeon).", "Our DFT code, r²SCAN+rVV10 single point, 27 runs (light settings): from 11 s (14 atoms, 120 k-points) to 3.0 min (28 atoms, 60 k-points, spin-polarised) on 16 vCPUs, summing to 29 min.", "Our DFT code, r²SCAN+rVV10 relaxation, 3 runs (14 atoms): from 47 s (84 k-points, 11 steps) to 67 s (120 k-points, 6 steps) on 16 vCPUs (Intel Xeon), summing to 2.8 min.", "Our DFT code, r²SCAN+rVV10 single point with band energies (14 atoms, 120 k-points, bands at 180 k-points): 28 s on 16 vCPUs (Intel Xeon).", "Our DFT code, r²SCAN+rVV10 single point with density of states (14 atoms, 70 k-points, 560-point k-mesh for the density of states): 31 s on 16 vCPUs (Intel Xeon).", "Our DFT code, r²SCAN+rVV10+SOC single point with density of states (14 atoms, 70 k-points, 560-point k-mesh for the density of states): 83 s on 16 vCPUs (Intel Xeon).", "Together these used 9.1 vCPU-hours."]}}